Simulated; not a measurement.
{"formula": "Pd7Cu4Ga", "space_group": "P-3m1", "property": "orbital make-up of the electronic states", "method": {"name": "r²SCAN, with Löwdin's projections of the states", "program": "our DFT code", "known_error": "In our tests on 61 crystals, our DFT code and VASP agreed within 0.05 eV on a centre and 1 point on a share nine times in ten, but another choice of orbitals often changes a share by 10 to 60% of itself, and typically moves a centre by 0.1 eV, or by 0.3 for an early metal's d and 0.7 for a metal's p."}, "notes": ["Our DFT code projects the states on free atoms' orbitals, made orthogonal by Löwdin's method, and our own script averages over energy, so counts and shares are approximate.", "A shell's centre is the mean energy of the middle 80% of its filled states, over all its element's atoms, and its marks are the means around their 10% and 90% points. Its count includes its share of the bonds, so a formally empty shell has one too.", "Energies are from the Fermi level, and states are counted down to −12 eV, or −17 for Ga 4s and Ga 4p. A shell may have gaps between its marks, so its centre is a mean and needn't be a level. Weight in a distant band can pull a mark far out, and the centre too.", "Densities of states are of both spins, and are converged to about 5%, except beside narrow peaks and in dips. Those at the Fermi level are averaged over about 0.1 eV, so beside a steep edge they take in its tail.", "The rest of the states lies in shells that aren't named, such as most elements' outer s, or in no orbital, as between the atoms. Most metals' empty p shells aren't projected on, so their neighbours' counts and shares take in part of that weight."], "structure": {"cell": {"a": 4.269, "c": 10.434}, "sites": [["Pd", "1a", 0, 0, 0], ["Pd", "2c", 0, 0, 0.264], ["Pd", "2d", "1/3", "2/3", 0.1543], ["Pd", "2d", "1/3", "2/3", 0.4225], ["Cu", "2d", "1/3", "2/3", 0.6758], ["Cu", "2d", "1/3", "2/3", 0.9106], ["Ga", "1b", 0, 0, 0.5]], "relaxed_in": "r²SCAN", "starting_structure": "a calculated one from the Alexandria database"}, "values": {"filled_shells": {"Pd 4d": {"electrons_per_atom": 9.4, "centre_eV": -2.67, "lower_mark_eV": -4.7, "upper_mark_eV": -0.7}, "Cu 3d": {"electrons_per_atom": 9.8, "centre_eV": -2.2, "lower_mark_eV": -3.9, "upper_mark_eV": -1.0}, "Ga 4s": {"electrons_per_atom": 1.2, "centre_eV": -7.25, "lower_mark_eV": -8.9, "upper_mark_eV": -1.9}, "Ga 4p": {"electrons_per_atom": 2.1, "centre_eV": -4.13, "lower_mark_eV": -6.0, "upper_mark_eV": -1.2}}, "states_at_the_fermi_level_per_eV_per_atom": 0.37, "mean_states_per_eV_per_atom_in_ranges_from_the_fermi_level": {"−1.5 to 0 eV": 1.72, "−0.3 to 0 eV": 0.5, "0 to 0.3 eV": 0.32, "0 to 1.5 eV": 0.3}, "shares_at_the_fermi_level_percent": {"Pd 4d": 54, "Cu 3d": 12, "Ga 4p": 6, "Ga 4s": 2, "the rest": 26}, "states_at_the_fermi_level_per_eV_per_atom_of_its_element": {"Pd 4d": 0.34, "Cu 3d": 0.13, "Ga 4s": 0.092, "Ga 4p": 0.28}}, "ground_state": {"method": "r²SCAN", "program": "our DFT code", "energy_above_hull_meV_per_atom": 41, "magnetic_order": "none"}, "notes_on_the_results": {"notes": ["Within 1.5 eV of the Fermi level the density of states, per eV and atom and averaged over about 0.1 eV, is highest (3.90) at the lower end of that range. Within 1.5 eV of the Fermi level it is lowest (0.23) at the upper end of that range."]}, "run_times": {"this_property": ["Our DFT code, r²SCAN single point with density of states (12 atoms, 400 k-points, 2,268-point k-mesh for the density of states): 37 s on 16 vCPUs (Intel Xeon)."]}}